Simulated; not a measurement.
{"formula": "MgCd3Br8", "space_group": "R-3m", "property": "one free layer's structure and bands, and the energy to peel it off the crystal", "method": {"name": "r²SCAN+rVV10, with HSE06 for the gap that is marked so", "program": "dft", "known_error": "In our tests its exfoliation energies lay within the wide scatter of measurements for three crystals and 35% under the one measurement for a fourth, the gaps of 11 monolayers were on average a fifth narrower than tunnelling spectra give on a substrate (which itself narrows them), and the ionisation energies of three dichalcogenides were within 0.15 eV of the usual values on a substrate, so that with the narrow gaps their affinities came out 0.4 to 0.6 eV too large, while wide-gap BN's ionisation energy was 1.5 eV too small. Those tests were all without HSE06."}, "notes": ["The layer's values leave out spin–orbit coupling.", "The shortest contact between the crystal's layers is Br–Br.", "The layer was relaxed with about 14 Å of vacuum between its images, keeping its symmetry, and wasn't tested for distortions or unstable vibrations. Its cell is converged to about 0.3% by its stress, with any steps made between relaxations in fixed cells.", "The space group and the ground state are the bulk crystal's, as are the sizes of the errors in the later notes, though their warnings about the method hold for the layer too.", "The remaining notes are on the crystal's structure and ground state.", "The gap of a halide in r²SCAN+rVV10 is typically 25 to 35% too narrow, by our tests."], "caution": "Some of these results are doubtful; see the notes after them.", "values": {"exfoliation_energy_meV_per_Å2": 12.1, "exfoliation_energy_meV_per_atom": 54, "layer_band_gap_eV": 4.07, "layer_gap_is_direct": null, "layer_least_direct_gap_eV": 4.08, "layer_least_direct_gap_at": "Γ", "layer_band_gap_hse06_eV": 4.67, "layer_ionisation_energy_eV": 7.59, "layer_electron_affinity_eV": 3.52, "layer_magnetic_order": "none", "layer_thickness_between_outermost_nuclei_Å": 3.16, "layer_strain_when_freed_percent": 0.0, "layer_spacing_in_the_crystal_Å": 6.29, "shortest_contact_between_layers_Å": 3.87}, "structure": {"free_layer": {"layer_group_in_its_standard_setting": "p-3m1", "cell": {"a": 7.894, "b": 7.894, "gamma": 120.0}, "columns": ["element", "x", "y", "height_Å"], "atoms": [["Mg", 0.0, 0.0, 0.0], ["Cd", 0.0, 0.5, 0.0], ["Cd", 0.5, 0.0, 0.0], ["Cd", 0.5, 0.5, 0.0], ["Br", 0.3333, 0.6667, -1.579], ["Br", 0.3234, 0.1617, -1.543], ["Br", 0.8383, 0.1617, -1.543], ["Br", 0.8383, 0.6766, -1.543], ["Br", 0.1617, 0.3234, 1.543], ["Br", 0.1617, 0.8383, 1.543], ["Br", 0.6766, 0.8383, 1.543], ["Br", 0.6667, 0.3333, 1.579]], "relaxed_in": "r²SCAN+rVV10"}, "bulk_crystal": {"cell": {"a": 7.894, "c": 18.882}, "sites": [["Mg", "3a", 0, 0, 0], ["Cd", "9e", 0.5, 0, 0], ["Br", "6c", 0, 0, 0.2502], ["Br", "18h", 0.1617, 0.8383, 0.0817]], "relaxed_in": "r²SCAN+rVV10", "starting_structure": "a calculated one from the Alexandria database"}}, "ground_state": {"method": "r²SCAN+rVV10", "program": "dft", "energy_above_hull_meV_per_atom": 5, "magnetic_order": "none"}, "notes_on_the_results": {"notes": ["The layer's gap comes out indirect, with its valence top at a point 0.7 of the way from Γ to M and its conduction bottom at Γ, but by under 0.1 eV, too little for the method to settle.", "In HSE06, by the DFT code, at the same positions and without spin–orbit coupling, the layer's gap is 4.67 eV, direct or nearly so. The crystal's gap in HSE06 is 4.16 eV.", "The remaining notes are on the crystal's structure and ground state.", "The crystal's relaxation began in space group C2/m with 12 atoms in the primitive cell, and ended within 0.03 Å of the higher symmetry of space group R-3m."]}, "run_times": {"this_property": ["r²SCAN+rVV10 single point, 8 runs (12 atoms): from 11 s to 25 s (both of those: 45 k-points) on 4 vCPUs (Intel Xeon), summing to 2.7 min.", "r²SCAN+rVV10 relaxation in a fixed cell, 2 runs (12 atoms, 9 k-points, cell with vacuum, 4 steps): 26 to 31 s each on 4 vCPUs (Intel Xeon).", "r²SCAN+rVV10 single point with band energies, 2 runs (12 atoms, 9 k-points, cell with vacuum): 18 s (bands at 38 k-points) and 27 s (bands at 42 k-points) on 16 vCPUs (Intel Xeon).", "HSE06 single point with band energies (12 atoms, 9 k-points, bands at 4 k-points, cell with vacuum): 32 s on 32 vCPUs (Intel Xeon).", "HSE06 single point with band energies (12 atoms, 16 k-points, bands at 3 k-points): 26 s on 16 vCPUs (Intel Xeon).", "Together these used 51 vCPU-minutes."]}}